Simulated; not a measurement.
{"formula": "KGdGe2O6", "space_group": "C2/c", "property": "orbital make-up of the electronic states", "method": {"name": "r²SCAN, with Löwdin's projections of the states", "program": "our DFT code", "known_error": "In our tests on 61 crystals, our DFT code and VASP agreed within 0.05 eV on a centre and 1 point on a share nine times in ten, but another choice of orbitals often changes a share by 10 to 60% of itself, and typically moves a centre by 0.1 eV, or by 0.3 for an early metal's d and 0.7 for a metal's p."}, "notes": ["Our DFT code projects the states on free atoms' orbitals, made orthogonal by Löwdin's method, and our own script averages over energy, so counts and shares are approximate.", "A shell's centre is the mean energy of the middle 80% of its filled states, over all its element's atoms, and its marks are the means around their 10% and 90% points. Its count includes its share of the bonds, so a formally empty shell has one too.", "What a shell has below the lowest energy that is counted, as in the 2s bands of N, O and F, is left out, so its count can be short.", "r²SCAN puts Gd's filled 4f states about 3 eV too high, and its empty ones too low.", "Energies are from the valence-band top, and states are counted down to −12 eV, or −17 for K 3p and Ge 4s. A shell may have gaps between its marks, so its centre is a mean and needn't be a level. Weight in a distant band can pull a mark far out, and the centre too.", "The shares of the highest filled and the lowest empty state are means over any states that are degenerate with them. Those within 0.3 eV can differ, since a flatter band nearby can outweigh that state.", "The d shell of Gd is wide enough to take in part of the neighbours' states, so its weight in the filled states can be too high.", "These states are calculated without spin–orbit coupling, which would split Gd 4f.", "The remaining notes are on the crystal's structure and ground state.", "The gap in r²SCAN is typically 20 to 30% too narrow, by our tests.", "r²SCAN can choose the wrong magnetic order, or give one to a crystal that really has none."], "caution": "Some of these results are doubtful; see the notes after them.", "values": {"filled_shells": {"K 3p": {"electrons_per_atom": 6.0, "centre_eV": -10.95, "lower_mark_eV": -11.0, "upper_mark_eV": -10.9}, "Gd 5d": {"electrons_per_atom": 1.2, "centre_eV": -2.35, "lower_mark_eV": -4.7, "upper_mark_eV": -0.7}, "Gd 4f": {"electrons_per_atom": 7.1, "centre_eV": -1.73, "lower_mark_eV": -2.1, "upper_mark_eV": -1.0}, "Ge 4s": {"electrons_per_atom": 0.6, "centre_eV": -6.93, "lower_mark_eV": -11.2, "upper_mark_eV": -4.8}, "Ge 4p": {"electrons_per_atom": 1.0, "centre_eV": -3.64, "lower_mark_eV": -5.5, "upper_mark_eV": -1.7}, "O 2p": {"electrons_per_atom": 5.0, "centre_eV": -1.86, "lower_mark_eV": -5.0, "upper_mark_eV": -0.4}}, "shares_within_0.3_eV_of_the_valence_band_top_percent": {"O 2p": 90, "Gd 4f": 6, "Gd 5d": 1, "Ge 4p": 1, "the rest": 2}, "shares_within_0.3_eV_of_the_conduction_band_bottom_percent": {"Ge 4s": 23, "O 2p": 13, "Gd 5d": 3, "Ge 4p": 2, "Gd 4f": 1, "the rest": 59}, "shares_of_the_highest_filled_state_percent": {"O 2p": 89, "Gd 4f": 8, "Ge 4p": 1, "the rest": 2}, "shares_of_the_lowest_empty_state_percent": {"Ge 4s": 22, "O 2p": 10, "Gd 5d": 2, "Ge 4p": 1, "the rest": 64}}, "structure": {"cell": {"a": 10.643, "b": 10.02, "c": 5.675, "beta": 103.46}, "sites": [["K", "4e", 0, 0.1777, 0.25], ["Gd", "4e", 0, 0.6123, 0.25], ["Ge", "8f", 0.2171, 0.0855, 0.7794], ["O", "8f", 0.1148, 0.4271, 0.142], ["O", "8f", 0.1541, 0.0166, 0.0188], ["O", "8f", 0.1486, 0.2401, 0.7117]], "relaxed_in": "r²SCAN", "starting_structure": "a calculated one from the Open Quantum Materials Database"}, "ground_state": {"method": "r²SCAN", "program": "our DFT code", "energy_above_hull_meV_per_atom": 4, "magnetic_order": "antiferromagnetic"}, "notes_on_the_results": {"notes": ["The highest energy at which K 3p holds most of the states is −10.88 eV, and the next band begins 2.65 eV above that.", "The rest of the states lies in shells that aren't named, such as most elements' outer s, or in no orbital, as between the atoms. At the conduction-band bottom it is so large that the named shells are a poor description. Most metals' empty p shells aren't projected on, so their neighbours' counts and shares take in part of that weight."]}, "run_times": {"this_property": ["Our DFT code, r²SCAN single point with density of states (20 atoms, 80 k-points, 640-point k-mesh for the density of states, spin-polarised): 2.5 min on 16 vCPUs (AMD EPYC)."]}}